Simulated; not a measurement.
{"formula": "MgMoO4", "space_group": "P2/c", "property": "core-level binding energy in X-ray photoemission", "of": {"line": "O 1s"}, "method": {"name": "HSE06 without the valence electrons' spin–orbit coupling, with a core electron taken out of one atom in a supercell of 48 atoms, and the valence electrons relaxed (ΔSCF)", "program": "dft", "known_error": "In our tests without moments, this calculation in HSE06 missed 25 measured lines of B to Ti by 0.45 eV on average, mostly on the low side."}, "notes": ["The hole leaves the supercell charged. The DFT code adds 0.58 eV for its periodic images, with the electrons' permittivity of 4.0 to 5.1 that it gives in r²SCAN.", "Counted from the valence band's top, an energy tells as much of that top as of the atom's charge, and a spectrum that is counted from the Fermi level would lie higher.", "The sites of O are numbered as the structure lists them, and a value without a site is the mean over its atoms.", "The energies are the calculation's own, with no measured line to set their scale. In the supercell, the DFT code's search for a lower state of the electrons was off. Satellites, vibrations and surfaces are left out.", "The remaining notes are on the crystal's structure and ground state.", "The gap in r²SCAN is typically 20 to 30% too narrow, by our tests."], "caution": "The crystal's structure or ground state is in some doubt; see the notes after the results.", "structure": {"cell": {"a": 4.691, "b": 5.701, "c": 4.884, "beta": 89.98}, "sites": [["Mg", "2e", 0, 0.177, 0.25], ["Mo", "2f", 0.5, 0.6895, 0.25], ["O", "4g", 0.2438, 0.1217, 0.5975], ["O", "4g", 0.2836, 0.3931, 0.0591]], "relaxed_in": "r²SCAN", "starting_structure": "a calculated one from the Materials Cloud three-dimensional crystals database, as copied in the data set Massive Atomic Diversity"}, "values": {"binding_energy_from_the_valence_band_top_eV": 526.51, "binding_energy_from_the_valence_band_top_by_site_eV": {"O1": 526.74, "O2": 526.28}, "counted_from": "the valence band's top"}, "ground_state": {"method": "r²SCAN", "program": "dft", "energy_above_hull_meV_per_atom": 6, "magnetic_order": "none"}, "notes_on_the_results": {"notes": ["The same calculation in plain r²SCAN gives a mean of 527.92 eV. Part of that difference is the core's own, and alike in all of the element's crystals.", "The remaining notes are on the crystal's structure and ground state.", "The crystal lies 6 meV per atom above another structure of this formula, a measured one (COD 2300504) in space group C2/m."]}, "run_times": {"this_property": ["HSE06 single point (12 atoms, 32 k-points): 10 s on 16 vCPUs (AMD EPYC).", "r²SCAN DFPT permittivity and Born charges with their ground state (12 atoms, 150 k-points, further k-points of its own for the field's response): 9 s on 16 vCPUs (AMD EPYC).", "pydefect, image-charge correction: 1 s on 4 vCPUs (AMD EPYC).", "HSE06 ΔSCF core-level binding energy from a ground state and a spin-polarised core-hole run, 2 runs (48 atoms, 2×2×2 k-mesh): 14 to 16 min each on 16 vCPUs (AMD EPYC).", "r²SCAN single point (12 atoms, 32 k-points): 6 s on 4 vCPUs (AMD EPYC).", "r²SCAN ΔSCF core-level binding energy from a ground state and a spin-polarised core-hole run, 2 runs (48 atoms, 2×2×2 k-mesh): 41 to 45 s each on 16 vCPUs (AMD EPYC).", "Together these used 8.6 vCPU-hours."]}}